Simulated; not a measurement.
{"formula": "AgInS2", "space_group": "Pna2_1", "property": "large polarons", "method": {"name": "r²SCAN, by Fröhlich's model and Feynman's solution of it, from the band masses, the Born charges and the vibrations at Γ", "program": "dft", "known_error": "In our tests on six simple semiconductors and halides, the electrons' coupling lay within 20% of the value that follows from measurements in five (listed by Devreese, arXiv:cond-mat/0004497) and was half of it in CuCl (whose measured phonon we took from memory), and holes, edges of d or f bands and compounds of Pb, Bi or Po weren't tested."}, "notes": ["Spin–orbit coupling is left out. Where an edge is made of the levels of In, other than s levels, it can change that carrier's mass severalfold, and the other values change with the mass.", "Masses are in electron masses, at the polar phonons' energy from each band edge, and α is the Fröhlich coupling. The model leaves out short-range forces, which can trap a carrier whatever its α.", "The remaining notes are on the crystal's structure and ground state.", "r²SCAN puts Cu's and Ag's filled d levels too high, so such a compound's gap is typically 0.6 to 1.1 eV too narrow, and can close."], "caution": "Some of these results are doubtful; see the notes after them.", "structure": {"cell": {"a": 7.049, "b": 8.299, "c": 6.743}, "sites": [["Ag", "4a", 0.0883, 0.1239, 0], ["In", "4a", 0.077, 0.6258, -0.0043], ["S", "4a", 0.0718, 0.6217, 0.3641], ["S", "4a", 0.0892, 0.1286, 0.3787]], "relaxed_in": "r²SCAN", "starting_structure": "a measured one from the Crystallography Open Database"}, "values": {"electron_frohlich_coupling": 0.373, "electron_polaron_binding_meV": 13, "electron_polaron_mass_m_e": 0.15, "hole_frohlich_coupling": 0.951, "hole_polaron_binding_meV": 33, "hole_polaron_mass_m_e": 1.1, "mean_longitudinal_polar_phonon_meV": 34}, "ground_state": {"method": "r²SCAN", "program": "dft", "energy_above_hull_meV_per_atom": 0, "magnetic_order": "none"}, "notes_on_the_results": {"notes": ["ε∞ is 6.44 and ε₀ is 9.40, and 1/ε∞ − 1/ε₀, as a mean over directions, is 0.0489. The longitudinal polar modes that screen most lie between 26 and 43 meV.", "Electrons, at Γ: the conductivity mass is 0.14, and α uses ⟨√m⟩² = 0.14. Summed over the polar modes, α is 0.37, and with a mean phonon of 34 meV the length √(ħ/2mω) is 28.4 Å. The polaron is bound by 12.7 meV, and its mass is 0.15.", "Holes, at Γ: the conductivity mass is 0.85, and α uses ⟨√m⟩² = 0.92. Summed over the polar modes, α is 0.95, and with a mean phonon of 34 meV the length √(ħ/2mω) is 11.0 Å. The polaron is bound by 32.6 meV, and its mass is 1.1. With the band's anisotropy, the coupling adds to the polaron's mass, to first order, as α = 1.34 would in a round band. By direction and band, the masses run from about 0.17 to 2.1 or more, so one mass stands for them only roughly.", "Each band within 0.12 eV of an edge is calculated out to 0.4 Å⁻¹ from it, and interpolated smoothly between the calculated directions. The conductivity mass is from the carriers' mean squared speed in those bands, by Boltzmann's weights. Their kT is set to two fifths of the phonons' energy, so that a parabolic band's current would be carried at that energy.", "For the coupling and the range of masses, a band is taken as a parabola in each direction, which understates α and the polaron's mass where it flattens further out. Where it doesn't reach the phonons' energy, the parabola is fitted where it comes nearest to that, and is rough. In the coupling, a split-off band counts by its Boltzmann factor at 300 K, or is left out if it's over 0.04 eV away and flat in some direction. A polaron's mass is the conductivity mass times the factor that Feynman's whole solution gives for the ellipsoid that best fits its band.", "With so narrow a calculated gap, ε∞ and a light band's mass can be far off, and the polarons' values with them."]}, "run_times": {"this_property": ["r²SCAN DFPT Γ-point phonons, permittivity and Born charges with their ground state (16 atoms, 72 k-points, 1,200-point k-mesh for the field's response in a reduced basis): 31 min on 16 vCPUs (Intel Xeon).", "r²SCAN single point with band energies (16 atoms, 72 k-points, bands at 56 k-points): 34 s on 16 vCPUs (AMD EPYC).", "Together these used 8.3 vCPU-hours."]}}